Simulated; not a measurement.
{"material": "amorphous Hf₅₂Al₃₅Ti₁₃ oxide", "nominal_atomic_percent": {"Al": 12.39, "Hf": 18.41, "O": 64.6, "Ti": 4.6}, "how_its_cells_were_made": "The learned potential PET-MAD-S 1.6 cooled 6 melts of about 98 atoms (starting temperature 3900 to 4400 K) at 86 to 96 K/ps, with its pressure corrected to DFT's, to 45% of their starting temperature, and then to 300 K in a few ps. VASP, in r²SCAN+rVV10 without spin, then relaxed each glass's atoms and volume at 0 K. Springs kept the hot anions from pairing. So fast a quench leaves more disorder than a real glass has, and the composition may really crystallise or unmix.", "cells": 6, "density": {"method": "The volume that VASP's r²SCAN+rVV10 gave after the learned potential's quench.", "known_error": "It was 4% from the measured density (root mean square) in 45 oxide glasses and dense films.", "g_per_cm3": 7.09}, "thermal_conductivity": {"method": "Calculated by the harmonic theory of Allen and Feldman, in r²SCAN+rVV10 without spin, by our plane-wave PAW DFT code. That relaxed each cell's atoms again at its volume, to 0.003 eV/Å, and found its force constants by perturbation theory, at 500 eV and Γ. They were interpolated to 4×4×4 wavevectors, with the long-ranged forces of the Born charges. A mode's diffusivity sums its couplings to the others by the heat flux, and we gave that sum's delta function a Gaussian's standard deviation of 1.3 meV, which is four spacings of the lower half of the modes. The modes have Bose–Einstein statistics, and the structure is frozen at every temperature. Anharmonicity, the long free paths of sound waves, any electrons' heat and a film's interfaces are left out.", "known_error": "It usually reads low, and it failed its check on films. For about 55 bulk oxide glasses at room temperature, it gave a median 0.8 of the measured value, and 0.65 to 1.1 for eight in ten. About a quarter of those were measured as diffusivities, which we multiplied by our own heat capacities. For 19 oxide and nitride films the median was 0.8 too, but that range was 0.5 to 1.6, and it predicted the changes between one laboratory's films no better than assuming none. In–Zn and In–Ga–Zn oxides read 0.45 to 0.75, and no oxide of Hf or Zr could be checked. Other temperatures are nearly unchecked, and the cold values can be much lower still, as Si₃N₄'s was at 100 K.", "numerical_tests": "In tests on three to fourteen oxide cells each, other k-points, a higher cutoff or HSE06 moved the value at 300 K by under 2%. Twice the atoms moved Al₂O₃'s by 2%, and SiO₂'s by −1 ± 8%. VASP's force constants, with our own sum, agreed within 3% in two cells.", "at_300_k_w_per_m_k": 0.927, "its_standard_error_over_the_cells": 0.01, "by_cell_at_300_k_w_per_m_k": {"1": 0.914, "2": 0.953, "3": 0.958, "4": 0.897, "5": 0.915, "6": 0.926}, "thermal_diffusivity_at_300_k_mm2_per_s": 0.358, "by_temperature_w_per_m_k": {"100 K": 0.39, "150 K": 0.578, "200 K": 0.729, "250 K": 0.843, "300 K": 0.927, "400 K": 1.04, "500 K": 1.1, "600 K": 1.14}}, "minimum_thermal_conductivity": {"method": "Cahill and Pohl's formula, for comparison, with the speeds of sound from Voigt's averages of VASP's r²SCAN+rVV10 elastic constants. For those a learned potential proposed how the ions follow a strain.", "known_error": "For about 75 oxides and nitrides, the value at 300 K was a median 1.0 times the measured one, and 0.7 to 1.6 for eight in ten. Such cells' Young's moduli average about a fifth under the measured ones, so the speeds are probably a tenth low.", "longitudinal_and_transverse_speeds_km_per_s": [5.44, 2.87], "at_300_k_w_per_m_k": 1.1, "at_high_temperature_w_per_m_k": 1.2}, "thermodynamics": {"method": "Our harmonic sums over the same r²SCAN+rVV10 modes of our DFT code, at constant volume.", "known_error": "They weren't checked against measurements. They leave out anharmonicity, expansion, the glass transition and the configurational entropy.", "heat_capacity_j_per_g_k": {"100 K": 0.135, "150 K": 0.212, "200 K": 0.277, "250 K": 0.327, "300 K": 0.366, "400 K": 0.416, "500 K": 0.445, "600 K": 0.463}, "vibrational_entropy_at_300_k_j_per_k_and_mole_of_atoms": 17.5, "zero_point_energy_mev_per_atom": 76.2}, "vibrations": {"method": "Our sums over the same harmonic r²SCAN+rVV10 modes and Allen–Feldman diffusivities of our DFT code, with the cells pooled. A participation ratio is 1 where all atoms share a mode's energy equally.", "known_error": "They weren't checked against measurements. In four cells of various glasses, VASP's wavenumbers agreed within about 5 cm⁻¹ (root mean square). So small a cell describes the lowest band poorly, and overstates a localised mode's participation ratio.", "columns": ["per cent of the modes", "their mean diffusivity in mm²/s", "per cent of the conductivity at 300 K", "their mean participation ratio at Γ", "per cent of the infrared intensity at Γ, by the Born charges of every cell"], "by_wavenumber_per_cm": {"0 to 100": [7.2, 0.579, 16.2, 0.17, 1.1], "100 to 200": [15.1, 0.35, 19.9, 0.26, 4.7], "200 to 300": [14.2, 0.34, 16.7, 0.4, 13.1], "300 to 400": [15.0, 0.357, 16.7, 0.42, 17.8], "400 to 500": [13.9, 0.342, 12.9, 0.39, 19.3], "500 to 600": [12.1, 0.295, 8.1, 0.35, 18.6], "600 to 700": [8.8, 0.311, 5.1, 0.31, 12.4], "700 to 800": [7.6, 0.278, 3.1, 0.24, 7.7], "800 to 900": [5.1, 0.224, 1.3, 0.15, 4.5], "900 to 1000": [0.8, 0.073, 0.1, 0.04, 0.9], "1000 to 1100": [0.1, 0.022, 0.0, 0.02, 0.1]}}, "dielectric_response": {"method": "Perturbation theory in r²SCAN+rVV10 by our DFT code, on a shifted 2×2×2 mesh, with the ions' part from the harmonic modes at Γ. One soft mode can dominate that part in a cell, so these are medians over every cell.", "known_error": "These weren't themselves checked against measurements. In 356 oxide cells both constants were a median 2% above those of a method in VASP, whose static constant erred by about 25% against measured oxides. That one was 1.6 to 1.8 times too high for five of nine films with much La or Zr, and only 0.4 to 0.6 of the four highest measured constants, those of Nb₂O₅, SrTa₂O₆, LaLuO₃ and a bismuth borate.", "electronic_dielectric_constant": 4.11, "static_dielectric_constant": 18.9, "mean_born_charges_e": {"Al": 3.04, "Hf": 4.93, "O": -2.32, "Ti": 4.63}}, "run_times": ["r²SCAN+rVV10 relaxation, perturbation theory with a field and Allen–Feldman sums in our DFT code, 6 runs (96 to 99 atoms): 564 to 704 s each on 16 vCPUs (AMD EPYC)."]}